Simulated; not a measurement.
{"formula": "WCo3Al2", "space_group": "P4/mmm", "property": "magnetic moments under pressure", "method": {"name": "r²SCAN, from cells of slightly less and more volume with the shape and atoms relaxed, at 0 K", "program": "dft", "known_error": "In our tests of r²SCAN on three strongly magnetic metals, the net moment's fall with pressure was within 12% of the measured one in two of them, but three times too small in YFe₂, and in 29 crystals whose d ln m/d ln V was 1 or more, another meta-GGA found no magnetic order in half, and typically differed by a factor of two in the rest."}, "notes": ["The values leave out spin–orbit coupling.", "The remaining notes are on the crystal's structure and ground state.", "r²SCAN puts the magnetic metals Cr, Fe and Co too low in energy beside many of their compounds, so one that has been made can seem unstable, most of all where that element is among its competing phases.", "r²SCAN can give a metal moments that are too large, or that the real one lacks, and can choose the wrong order."], "values": {"log_moment_slope_with_log_volume": 3.78, "hydrostatic_bulk_modulus_GPa": 177}, "structure": {"cell": {"a": 2.778, "c": 9.364}, "sites": [["W", "1a", 0, 0, 0], ["Co", "1d", 0.5, 0.5, 0.5], ["Co", "2h", 0.5, 0.5, 0.1843], ["Al", "2g", 0, 0, 0.3453]], "relaxed_in": "r²SCAN", "starting_structure": "a calculated one from the Alexandria database"}, "ground_state": {"method": "r²SCAN", "program": "dft", "energy_above_hull_meV_per_atom": 48, "magnetic_order": "antiferromagnetic"}, "notes_on_the_results": {"notes": ["With 2% less and more volume (steps of 0.02 in ln V), and the shape and atoms relaxed, in the same magnetic order, the pressure changes by +3.70 and −3.39 GPa, which is a bulk modulus of 177 GPa. Each 1% of volume changes a by 0.38% and c by 0.24%.", "The integral of the spin density's size, which is 0.55 μB per atom, changes by −7.76% when squeezed and by +7.37% when stretched, so d ln m/d ln V is 3.78."]}, "run_times": {"this_property": ["r²SCAN relaxation in a fixed cell, 7 runs (12 atoms, 675 k-points, spin-polarised): from 13 s (1 step) to 30 s (4 steps) on 16 vCPUs, summing to 2.9 min."]}}